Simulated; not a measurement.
{"formula": "CrZrSbO6", "space_group": "P4_2nm", "property": "band gap and magnetic moments under pressure", "method": {"name": "r²SCAN+U (U = 1 eV on Cr), from cells of slightly less and more volume with the shape and atoms relaxed, at 0 K", "program": "dft", "known_error": "In our tests of r²SCAN on nine mostly stiff crystals without moments, the gap's dE/d ln V was on average 1.0 eV from the measured one and its dE/dP 7 meV per GPa, though a soft crystal's error per GPa can be many times that, and those tests say nothing of a magnet's slopes."}, "notes": ["The slopes leave out spin–orbit coupling, which can change them.", "The remaining notes are on the crystal's structure and ground state.", "In our tests on oxides, the gap in r²SCAN with a U missed measured ones by 0.5 eV on average, and was about as often too wide as too narrow.", "r²SCAN+U can choose the wrong magnetic order, or give one to a crystal that really has none."], "caution": "Some of these results are doubtful; see the notes after them.", "structure": {"cell": {"a": 4.709, "c": 9.357}, "sites": [["Cr", "2a", 0, 0, 0], ["Zr", "2a", 0, 0, 0.3304], ["Sb", "2a", 0, 0, 0.6658], ["O", "4c", 0.186, 0.186, 0.832], ["O", "4c", 0.1981, 0.1981, 0.5068], ["O", "4c", 0.2007, 0.2007, 0.1618]], "relaxed_in": "r²SCAN+U (U = 1 eV on Cr)", "starting_structure": "a calculated one from the Alexandria database"}, "values": {"gap_slope_with_pressure_meV_per_GPa": null, "gap_slope_with_log_volume_eV": null, "least_direct_gap_slope_with_log_volume_eV": null, "log_moment_slope_with_log_volume": 0.2, "hydrostatic_bulk_modulus_GPa": 211}, "ground_state": {"method": "r²SCAN+U", "program": "dft", "energy_above_hull_meV_per_atom": 43, "band_gap_eV": 2.93, "band_gap_with_spin_orbit_eV": 2.94, "magnetic_order": "antiferromagnetic"}, "notes_on_the_results": {"notes": ["With 2% less and more volume (steps of 0.02 in ln V), and the shape and atoms relaxed, in the same magnetic order, the pressure changes by +4.42 and −4.01 GPa, which is a bulk modulus of 211 GPa. Each 1% of volume changes a by 0.39% and c by 0.21%.", "The r²SCAN+U gap changes by +5 meV when squeezed and by −52 meV when stretched. Those make no single slope. The squeezed side alone gives a dE/d ln V of −0.23 eV and the stretched side −2.59, and neither counts as a result.", "The least direct gap changes by +5 meV when squeezed and by −52 meV when stretched. Those make no single slope. The squeezed side alone gives a dE/d ln V of −0.23 eV and the stretched side −2.59, and neither counts as a result.", "The integral of the spin density's size, which is 0.35 μB per atom, changes by −0.39% when squeezed and by +0.41% when stretched, so d ln m/d ln V is 0.20."]}, "run_times": {"this_property": ["r²SCAN+U relaxation in a fixed cell, 5 runs (36 atoms, 100 k-points, spin-polarised): from 62 s (2 steps) to 86 s (4 steps) on 16 vCPUs (AMD EPYC), summing to 5.9 min.", "r²SCAN+U single point with band energies, 3 runs (36 atoms, 100 k-points, bands at 31 k-points, spin-polarised): 49 to 61 s each on 16 vCPUs (AMD EPYC), summing to 2.7 min.", "Together these used 2.3 vCPU-hours."]}}